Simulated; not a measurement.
{"formula": "Ca2FeTeO6", "space_group": "P-1", "property": "altermagnetism and spin splitting", "method": {"name": "r²SCAN+U (U = 2.5 eV on Fe)", "program": "dft", "known_error": "Its classing of a given order agreed with a second analysis for all 137 antiferromagnets in our tests, so it is as sure as the calculated order and structure."}, "notes": ["The values leave out spin–orbit coupling.", "The remaining notes are on the crystal's structure and ground state.", "In our tests on oxides, the gap in r²SCAN with a U missed measured ones by 0.5 eV on average, and was about as often too wide as too narrow.", "r²SCAN+U can choose the wrong magnetic order, or give one to a crystal that really has none."], "values": {"is_altermagnet": false, "largest_spin_moment_within_a_sphere_μB": 3.4}, "structure": {"cell": {"a": 5.531, "b": 5.502, "c": 5.529, "alpha": 118.97, "beta": 91.73, "gamma": 118.85}, "sites": [["Ca", "2i", 0.2704, 0.5022, 0.7416], ["Fe", "1a", 0, 0, 0], ["Te", "1f", 0.5, 0, 0.5], ["O", "2i", 0.1653, 0.538, 0.2834], ["O", "2i", 0.309, 0.1098, 0.3111], ["O", "2i", 0.3334, 0.1224, 0.8023]], "relaxed_in": "r²SCAN+U (U = 2.5 eV on Fe)", "starting_structure": "a calculated one from the Alexandria database"}, "ground_state": {"method": "r²SCAN+U", "program": "dft", "energy_above_hull_meV_per_atom": 56, "magnetic_order": "antiferromagnetic"}, "notes_on_the_results": {"notes": ["In the calculated order, spins are opposed in all of the Fe–Fe pairs at 5.50 Å and in all at 5.54 Å. The real crystal's pattern can be another.", "It isn't an altermagnet, since a translation takes one spin's atoms to the other's, which makes the two spins' bands the same at every k-point. None of the orders that were searched is one."]}}